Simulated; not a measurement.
{"material": "amorphous Ba₃₉Al₃₃Si₁₈B₁₀ oxynitride with 34% N", "nominal_atomic_percent": {"Al": 15.05, "B": 4.56, "Ba": 17.79, "N": 18.49, "O": 35.89, "Si": 8.21}, "how_its_cells_were_made": "The learned potential PET-MAD-S 1.6 cooled 6 melts of about 101 atoms (starting temperature 3900 to 4500 K) at 110 to 120 K/ps, with its pressure corrected to DFT's, to 45% of their starting temperature, and then to 300 K in a few ps. VASP, in r²SCAN+rVV10 without spin, then relaxed each glass's atoms and volume at 0 K. Springs kept the hot anions from pairing. So fast a quench leaves more disorder than a real glass has, and the composition may really crystallise or unmix.", "caution": "Some of these results are doubtful; see the notes after them.", "cells": 6, "density": {"method": "The volume that VASP's r²SCAN+rVV10 gave after the learned potential's quench.", "known_error": "It was 4% from the measured density (root mean square) in 45 oxide glasses and dense films.", "g_per_cm3": 4.13}, "thermal_conductivity": {"method": "Calculated by the harmonic theory of Allen and Feldman, in r²SCAN+rVV10 without spin, by our plane-wave PAW DFT code. That relaxed each cell's atoms again at its volume, to 0.003 eV/Å, and found its force constants by perturbation theory, at 500 eV and Γ. They were interpolated to 4×4×4 wavevectors, with the long-ranged forces of the Born charges. A mode's diffusivity sums its couplings to the others by the heat flux, and we gave that sum's delta function a Gaussian's standard deviation of 1.2 meV, which is four spacings of the lower half of the modes. The modes have Bose–Einstein statistics, and the structure is frozen at every temperature. Anharmonicity, the long free paths of sound waves, any electrons' heat and a film's interfaces are left out.", "known_error": "It usually reads low, and it failed its check on films. For about 55 bulk oxide glasses at room temperature, it gave a median 0.8 of the measured value, and 0.65 to 1.1 for eight in ten. About a quarter of those were measured as diffusivities, which we multiplied by our own heat capacities. For 19 oxide and nitride films the median was 0.8 too, but that range was 0.5 to 1.6, and it predicted the changes between one laboratory's films no better than assuming none. In–Zn and In–Ga–Zn oxides read 0.45 to 0.75, and no oxide of Hf or Zr could be checked. Other temperatures are nearly unchecked, and the cold values can be much lower still, as Si₃N₄'s was at 100 K.", "numerical_tests": "In tests on three to fourteen oxide cells each, other k-points, a higher cutoff or HSE06 moved the value at 300 K by under 2%. Twice the atoms moved Al₂O₃'s by 2%, and SiO₂'s by −1 ± 8%. VASP's force constants, with our own sum, agreed within 3% in two cells.", "cautions": ["Some of these results are doubtful; see the notes after them."], "at_300_k_w_per_m_k": 0.525, "its_standard_error_over_the_cells": 0.008, "by_cell_at_300_k_w_per_m_k": {"1": 0.513, "2": 0.547, "3": 0.497, "4": 0.539, "5": 0.513, "6": 0.542}, "thermal_diffusivity_at_300_k_mm2_per_s": 0.29, "by_temperature_w_per_m_k": {"100 K": 0.298, "150 K": 0.389, "200 K": 0.451, "250 K": 0.494, "300 K": 0.525, "400 K": 0.564, "500 K": 0.587, "600 K": 0.601}, "notes_on_the_results": {"cautions": ["In cell 6, some interpolated modes away from Γ are imaginary, and are left out."]}}, "minimum_thermal_conductivity": {"method": "Cahill and Pohl's formula, for comparison, with the speeds of sound from Voigt's averages of VASP's r²SCAN+rVV10 elastic constants. For those a learned potential proposed how the ions follow a strain.", "known_error": "For about 75 oxides and nitrides, the value at 300 K was a median 1.0 times the measured one, and 0.7 to 1.6 for eight in ten. Such cells' Young's moduli average about a fifth under the measured ones, so the speeds are probably a tenth low.", "longitudinal_and_transverse_speeds_km_per_s": [4.7, 2.46], "at_300_k_w_per_m_k": 0.77, "at_high_temperature_w_per_m_k": 0.84}, "thermodynamics": {"method": "Our harmonic sums over the same r²SCAN+rVV10 modes of our DFT code, at constant volume.", "known_error": "They weren't checked against measurements. They leave out anharmonicity, expansion, the glass transition and the configurational entropy.", "heat_capacity_j_per_g_k": {"100 K": 0.201, "150 K": 0.281, "200 K": 0.346, "250 K": 0.397, "300 K": 0.438, "400 K": 0.496, "500 K": 0.533, "600 K": 0.557}, "vibrational_entropy_at_300_k_j_per_k_and_mole_of_atoms": 20.3, "zero_point_energy_mev_per_atom": 80.6}, "vibrations": {"method": "Our sums over the same harmonic r²SCAN+rVV10 modes and Allen–Feldman diffusivities of our DFT code, with the cells pooled. A participation ratio is 1 where all atoms share a mode's energy equally.", "known_error": "They weren't checked against measurements. In four cells of various glasses, VASP's wavenumbers agreed within about 5 cm⁻¹ (root mean square). So small a cell describes the lowest band poorly, and overstates a localised mode's participation ratio.", "columns": ["per cent of the modes", "their mean diffusivity in mm²/s", "per cent of the conductivity at 300 K", "their mean participation ratio at Γ", "per cent of the infrared intensity at Γ, by the Born charges of every cell"], "by_wavenumber_per_cm": {"0 to 100": [14.5, 0.415, 29.6, 0.15, 1.5], "100 to 200": [15.5, 0.327, 23.9, 0.34, 7.1], "200 to 300": [12.8, 0.322, 18.1, 0.38, 4.4], "300 to 400": [11.7, 0.291, 13.4, 0.36, 6.7], "400 to 500": [9.7, 0.217, 7.2, 0.32, 7.4], "500 to 600": [7.4, 0.133, 2.8, 0.23, 5.9], "600 to 700": [7.0, 0.13, 2.1, 0.21, 9.7], "700 to 800": [6.4, 0.105, 1.3, 0.13, 14.2], "800 to 900": [5.7, 0.111, 0.9, 0.1, 15.6], "900 to 1000": [4.6, 0.121, 0.6, 0.09, 10.3], "1000 to 1100": [1.7, 0.057, 0.1, 0.04, 4.0], "1100 to 1200": [1.3, 0.033, 0.0, 0.03, 2.9], "1200 to 1300": [0.7, 0.048, 0.0, 0.03, 3.4], "1300 to 1400": [0.3, 0.025, 0.0, 0.02, 1.1], "1400 to 1500": [0.1, 0.011, 0.0, 0.02, 0.2], "1700 to 1800": [0.2, 0.03, 0.0, 0.02, 1.3], "1800 to 1900": [0.3, 0.05, 0.0, 0.02, 2.3], "1900 to 2000": [0.3, 0.021, 0.0, 0.02, 2.0]}}, "dielectric_response": {"method": "Perturbation theory in r²SCAN+rVV10 by our DFT code, on a shifted 2×2×2 mesh, with the ions' part from the harmonic modes at Γ. One soft mode can dominate that part in a cell, so these are medians over every cell.", "known_error": "These weren't themselves checked against measurements. In 356 oxide cells both constants were a median 2% above those of a method in VASP, whose static constant erred by about 25% against measured oxides. That one was 1.6 to 1.8 times too high for five of nine films with much La or Zr, and only 0.4 to 0.6 of the four highest measured constants, those of Nb₂O₅, SrTa₂O₆, LaLuO₃ and a bismuth borate.", "electronic_dielectric_constant": 3.37, "static_dielectric_constant": 12.6, "mean_born_charges_e": {"Al": 2.48, "B": 1.54, "Ba": 2.63, "N": -2.3, "O": -2.03, "Si": 2.91}}, "notes_on_the_results": {"caution": ["In these cells, as last relaxed in r²SCAN+rVV10 by our DFT code, boron has only two neighbours within 2 Å at 13 of 27 sites. The learned potential's fast quench often leaves such atoms, which a real glass needn't have. In r²SCAN+rVV10, cells with them typically have a harmonic mode at 1,800 to 2,100 cm⁻¹, which cells without them lack."]}, "run_times": ["r²SCAN+rVV10 relaxation, perturbation theory with a field and Allen–Feldman sums in our DFT code, 6 runs (98 to 103 atoms): 496 to 605 s each on 16 vCPUs (AMD EPYC)."]}